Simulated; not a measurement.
{"formula": "Y2MgS4", "space_group": "Fd-3m", "property": "relaxed structure and formation energy", "method": {"name": "r²SCAN", "program": "dft", "known_error": "On compounds other than oxides and halides in our tests, it missed measured formation enthalpies by 0.06 eV per atom and volumes by 1.6% on average. Its competing phases and elements may have used any of our builds. Put on one zero, their energies agreed within 0.13 meV per atom in nine of ten, but about one magnetic run in fifty ended in another state."}, "notes": ["A learned potential took the relaxation's first steps, and DFT finished it. No distortion of lower symmetry was looked for, except any that an order of spins or orbitals brings, so the crystal may be unstable against one.", "The hull is built from a list of measured and predicted phases of these elements, in the same method. Most of those were relaxed by a learned potential and then loosely by DFT, which in a few left the potential's cell as it was.", "In our tests the cohesive energies of 22 transition metals missed by 0.4 eV per atom on average, and a compound carries its elements' errors in proportion.", "The formation energy is relative to hcp Y (ferromagnetic in r²SCAN, unlike the real metal; the moments lower that metal by about 40 meV per Y atom), hcp Mg and orthorhombic S₈.", "The relaxed crystal is itself among the listed phases, one from the Materials Project.", "The gap in r²SCAN is typically 20 to 30% too narrow, by our tests."], "values": {"formation_energy_eV_per_atom": -2.188, "energy_above_hull_meV_per_atom": 11, "cohesive_energy_eV_per_atom": 5.3, "band_gap_eV": 2.27, "gap_is_direct": true, "least_direct_gap_eV": 2.27, "density_g_per_cm3": 3.17, "volume_Å3_per_atom": 24.69, "magnetic_order": "none", "dimensions_of_bonding": 3, "is_polar": false, "nearest_neighbours_Å": {"Mg–S": 2.5, "Y–S": 2.74}, "neighbours": {"Y": "6 S at 2.74 Å [YS₆ octahedron]", "Mg": "4 S at 2.50 Å [MgS₄ tetrahedron]", "S": "1 Mg at 2.50 Å and 3 Y at 2.74 Å"}, "shortest_distances_of_other_pairs_Å": {"Y–Y": 3.94}, "lowest_mixture_of_other_formulas": [{"formula": "Y2S3", "space_group": "Ia-3", "share_of_atoms": 0.714, "formation_energy_eV_per_atom": -2.408, "structure_is_by_analogy": true}, {"formula": "MgS", "space_group": "Fm-3m", "share_of_atoms": 0.286, "formation_energy_eV_per_atom": -1.677, "structure_is_from": "the Materials Project"}], "energy_above_that_mixture_meV_per_atom": 11}, "measured": ["Measured on MgY2S4 (phase not stated): band gap 2.38 eV (monoclinic).", "Measured on MgY2S4 (monoclinic): band gap 2.38 eV.", "Measured on MgY2S4 (α, Yb3S4 type, Pnma): density 3.62 g/cm³ (low-temperature modification, direct density measurement).", "Measured on MgY2S4 (α, Yb3S4 type, Pnma): density 3.64 g/cm³ (low-temperature modification, X-ray)."], "structure": {"origin_choice": 2, "cell": {"a": 11.141}, "sites": [["Y", "16c", 0, 0, 0], ["Mg", "8b", 0.375, 0.375, 0.375], ["S", "32e", 0.2456, 0.2456, 0.2456]], "relaxed_in": "r²SCAN", "before_relaxation": {"source": "a calculated one from the Materials Project", "space_group": "Fd-3m", "origin_choice": 2, "cell": {"a": 11.142}, "sites": [["Y", "16c", 0, 0, 0], ["Mg", "8b", 0.375, 0.375, 0.375], ["S", "32e", 0.2455, 0.2455, 0.2455]]}}, "notes_on_the_results": {"notes": ["Through its 6 S, Y shares edges with 6 Y, and corners with 6 Mg. Through its 4 S, Mg shares corners with 12 Y.", "The Y₂S₃ in the mixture lies 9 meV per atom below a measured form, which is in space group P2_1/m (COD 4030479).", "Another structure of this formula, one from the Materials Project in space group Pca2_1, lies 8 meV per atom above the crystal.", "No moments survive from a start with parallel spins.", "The band gap is direct, at Γ."]}, "run_times": {"relaxation_and_ground_state": ["r²SCAN single point, 2 runs (14 atoms): 10 s (3×3×3 k-mesh, spin-polarised) and 12 s (5×5×5 k-mesh) on 4 vCPUs (AMD EPYC).", "r²SCAN relaxation (14 atoms, 3×3×3 k-mesh, 4 steps): 9 s on 4 vCPUs (AMD EPYC).", "r²SCAN single point with band energies, 2 runs (14 atoms, 3×3×3 k-mesh): 7 s (bands at 2 k-points) and 12 s (bands at 20 k-points) on 4 vCPUs (AMD EPYC).", "Together these used 3.3 vCPU-minutes."]}}